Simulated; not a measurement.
{"formula": "TiV2Ru", "space_group": "F-43m", "property": "magnetic ground state among collinear orders", "method": {"name": "r²SCAN", "program": "dft", "known_error": "On metals of V to Ni other than oxides and halides in our tests, it told rightly whether a magnet has a net moment or is an antiferromagnet in 82 of 96, made strong magnets' net moments 14% too large on average, and gave moments to 13 of 22 that have no magnetic order. Its competing phases and elements may have used any of our builds. Put on one zero, their energies agreed within 0.13 meV per atom in nine of ten, but about one magnetic run in fifty ended in another state."}, "notes": ["The moments are spins alone, and a site's is that within a sphere whose radius is about 0.4 of its atom's shortest bond.", "A label such as V1 counts that element's sites, in the structure's order.", "Moments that are too large can reverse the polarisation's sign, as they do in iron.", "In our tests r²SCAN made most magnetic metals' net moments too large, a few by over half. A weak moment can be several times too large, and even a large one may not be real.", "r²SCAN's large moments on V made several metals' volumes over 5% too large in our tests."], "caution": "Some of these results are doubtful; see the notes after them.", "structure": {"cell": {"a": 6.094}, "sites": [["Ti", "4a", 0, 0, 0], ["V", "4b", 0.5, 0.5, 0.5], ["V", "4c", 0.25, 0.25, 0.25], ["Ru", "4d", 0.75, 0.75, 0.75]], "relaxed_in": "r²SCAN", "starting_structure": "a calculated one from the Open Quantum Materials Database"}, "values": {"magnetic_order": "ferrimagnetic", "kind_of_order_is_decided_in_this_method": true, "net_moment_μB_per_formula_unit": 1.6, "magnetisation_T": 0.33, "site_moments_μB": {"Ti": 0.12, "V1": -0.62, "V2": 1.64, "Ru": 0.19}, "spin_polarisation_at_fermi_level_percent": -54, "list_of_orders": [{"order": "the ground state's order (spins opposed in all of the V1–V2 pairs at 2.64 Å, none of the V1–V1 pairs at 4.31 Å and none of the V2–V2 pairs at 4.31 Å)", "energy_meV_per_magnetic_atom": 0}, {"order": "spins opposed in 3/4 of the V1–V2 pairs at 2.64 Å, none of the V1–V1 pairs at 4.31 Å and half of the V2–V2 pairs at 4.31 Å (0.4 to 1.4 μB on V)", "energy_meV_per_magnetic_atom": 28}, {"order": "spins opposed in 3/4 of the V1–V2 pairs at 2.64 Å, half of the V1–V1 pairs at 4.31 Å and half of the V2–V2 pairs at 4.31 Å (0.3 to 1.4 μB on V)", "energy_meV_per_magnetic_atom": 36}]}, "ground_state": {"method": "r²SCAN", "program": "dft", "energy_above_hull_meV_per_atom": 76}, "notes_on_the_results": {"notes": ["By their coarse meshes of k-points, the list's energies can be several meV off.", "The polarisation is averaged over about 0.1 eV, and is negative since it favours the minority spin.", "Spins are opposed in all of the V1–V2 pairs at 2.64 Å.", "This is the lowest state found from eight collinear starts. The list's distances and energies, per V, are from rougher runs with fewer k-points, on the structure relaxed from parallel spins. Some spins of a parallel start turned over by themselves, so there is no relaxed parallel state to compare with. The list leaves out further states, from +40 up."]}}